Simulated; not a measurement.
{"material": "TaPd₃ on 4H-SiC(000-1)", "family": "contacts to silicon carbide", "design": {"semiconductor": "4H-SiC", "face": "(000-1)", "contact": "TaPd3"}, "name": "TaPd₃ on 4H-SiC(000-1)", "semiconductor": "4H-SiC", "semiconductor_face": "(000-1)", "contact": "TaPd3", "contact_structure": "relaxed from COD 1523443", "contact_space_group": "I4/mmm", "spin": "none, so any magnetic order is left out", "terminating_element": null, "segregated_element": null, "method": "Periodic cells of alternating semiconductor and contact, each with two interfaces and its own orientation of the contact, which takes the strain. The learned potential PET-MAD chose each cell's endings and arrangement. Our DFT code then relaxed all but the semiconductor's middle in r²SCAN (PAW, 480 eV). A barrier joins r²SCAN's Fermi level to the bulk's HSE06 band edges through the electrostatic potential in that middle, with spin–orbit coupling in the valence edge. It is the named face's, and the interface energy is the mean of that face's and the opposite one's. The interface energy is against the bulk semiconductor and the strained contact, whose strain energy is the learned potential's, at the chemical potentials given, and against the pure element for any added atoms. A relaxation has settled once its forces are under 0.12 eV/Å and the next step promises under 0.03 eV, or once they are under 0.35 eV/Å and two steps have gained under 0.03 eV.", "check_against_measurements": {"summary": "This method failed its comparison with measurements on such contacts. Against 8 published barriers of cleanly laid or reacted contacts on bare 6H-SiC, it was 0.39 eV off (root mean square), and 0.18 eV too high on average. Seven more, on oxygen-covered 3C-SiC, were 0.71 eV too low. Over all 15, the difference between two contacts was 0.51 eV off, which is worse than the 0.41 eV of predicting none, and had the right sign in only 12 of 23 pairs that differ by 0.2 eV or more. Most compounds, and interface energies, are unchecked. The calculated gaps are 0.11 to 0.14 eV under the measured ones in Hara's thesis (Kyoto University). So these values are this method's, and aren't known to be a real contact's.", "properties": {}}, "notes": ["with one cell, the barrier is that of the arrangement found, and another search could give a different one", "on this polar face the barrier is rough, as the potential's slope in the semiconductor's middle is followed in a straight line to the face", "every interface is clean and at 0 K; the search lets the outer 3 to 4 Å of each crystal mix, which for a reactive metal can take up most or all of the contact, as that may be only 11 Å thick", "the search is short and can miss the lowest arrangement, and the barriers have no image lowering or band bending", "the k-mesh is shifted to leave out the zone's centre, so states at a band's very edge aren't sampled; a negative barrier means that the Fermi level lies in the band, and its size is rough", "VASP supplied the band edges' small steps from the k-mesh to the true extrema, and the spin–orbit shift", "the search could add or remove outer atoms, so the element that meets the contact needn't be the one that usually ends this face"], "electron_barrier_eV": 1.2, "hole_barrier_eV": 1.94, "hse06_band_gap_eV": 3.14, "interface_energy_J_per_m2": 1.39, "values_are": "means over the cells", "cells_without_a_result": 0, "barrier_standard_error_eV": 0.27, "barrier_standard_error_is": "from the 0.27 eV by which such a contact's cells usually scatter", "chemical_potentials_against_the_elements_eV": {"Si": -0.36, "C": -0.36, "Ta": -0.98, "Pd": -0.33}, "cells": [{"contact_face": "(001)", "contact_strains_percent": [0.5, -3.3], "area_angstrom2": 73.7, "formula": "C72Pd55Si80Ta15", "electron_barrier_eV": 1.2, "hole_barrier_eV": 1.94, "interface_energy_J_per_m2": 1.39, "rough_electron_barrier_at_the_opposite_face_eV": 1.74, "k_mesh": [6, 2, 1], "largest_force_eV_per_angstrom": 0.051, "relaxation_settled": true, "thickest_mixed_layer_angstrom": 0.0, "contact_atoms": 70, "contact_atoms_over_3.6_angstrom_from_the_semiconductors": 48, "structure_from_the_learned_potential": {"lattice_angstrom": [[4.614, 2.664, 0.0], [-9.227, 10.655, 0.0], [1.568, -5.559, 36.321]], "species": ["Ta", "Ta", "Ta", "Ta", "Ta", "Pd", "Pd", "Pd", "Pd", "Pd", "Pd", "Pd", "Pd", "Pd", "Pd", "Pd", "Pd", "Pd", "Pd", "Pd", "Si", "Si", "Si", "Si", "Si", "Si", "Si", "Si", "Si", "C", "C", "C", "C", "C", "C", "C", "C", "C", "Si", "Si", "Si", "Si", "Si", "Si", "Si", "Si", "Si", "C", "C", "C", "C", "C", "C", "C", "C", "C", "Si", "Si", "Si", "Si", "Si", "Si", "Si", "Si", "Si", "C", "C", "C", "C", "C", "C", "C", "C", "C", "Si", "Si", "Si", "Si", "Si", "Si", "Si", "Si", "Si", "C", "C", "C", "C", "C", "C", "C", "C", "C", "Si", "Si", "Si", "Si", "Si", "Si", "Si", "Si", "Si", "C", "C", "C", "C", "C", "C", "C", "C", "C", "Si", "Si", "Si", "Si", "Si", "Si", "Si", "Si", "Si", "C", "C", "C", "C", "C", "C", "C", "C", "C", "Si", "Si", "Si", "Si", "Si", "Si", "Si", "Si", "Si", "C", "C", "C", "C", "C", "C", "C", "C", "C", "Si", "Si", "Si", "Si", "Si", "Si", "Si", "Si", "Si", "C", "C", "C", "C", "C", "C", "C", "C", "C", "Si", "Si", "Si", "Si", "Si", "Pd", "Si", "Si", "Si", "Pd", "Pd", "Pd", "Pd", "Pd", "Pd", "Pd", "Pd", "Pd", "Pd", "Pd", "Pd", "Pd", "Pd", "Ta", "Ta", "Ta", "Ta", "Ta", "Pd", "Pd", "Pd", "Pd", "Pd", "Pd", "Pd", "Pd", "Pd", "Pd", "Pd", "Pd", "Pd", "Pd", "Pd", "Ta", "Ta", "Ta", "Ta", "Ta", "Pd", "Pd", "Pd", "Pd", "Pd", "Pd", "Pd", "Pd", "Pd", "Pd"], "cartesian_positions_angstrom": [[3.012, 2.797, -14.712], [-0.684, 3.862, -14.705], [0.273, 7.607, -14.695], [-7.111, 9.756, -14.704], [-3.477, 8.653, -14.673], [0.713, 1.472, -14.674], [1.634, 5.199, -14.669], [-5.745, 7.345, -14.65], [-4.821, 11.06, -14.666], [-2.066, 6.271, -14.66], [-1.562, 8.147, -12.727], [-2.95, 10.56, -12.724], [-4.456, 12.891, -12.718], [-0.292, 5.672, -12.718], [1.287, 3.378, -12.693], [-1.04, 2.081, -12.692], [-6.753, 11.539, -12.655], [-2.611, 4.358, -12.653], [-3.871, 6.83, -12.594], [-5.244, 9.217, -12.593], [-4.607, 8.0, -10.451], [-6.13, 10.668, -10.446], [-3.057, 5.346, -10.448], [1.541, 2.667, -10.414], [-1.536, 2.669, -10.416], [-9.22, 10.652, -10.387], [-0.0, 5.34, -10.387], [-1.542, 7.987, -10.375], [-3.085, 10.658, -10.374], [-6.15, 8.885, -9.783], [-4.611, 6.22, -9.783], [-3.071, 3.558, -9.775], [-7.685, 11.549, -9.775], [3.078, 3.552, -9.767], [-0.001, 3.558, -9.768], [-3.081, 8.879, -9.757], [-4.616, 11.542, -9.75], [-1.542, 6.219, -9.751], [-6.149, 8.883, -7.874], [-4.611, 6.22, -7.874], [-3.074, 3.557, -7.872], [-7.686, 11.545, -7.871], [3.076, 3.554, -7.867], [0.0, 3.553, -7.867], [-3.079, 8.88, -7.862], [-4.616, 11.544, -7.861], [-1.54, 6.216, -7.862], [-1.538, 9.77, -7.258], [0.0, 7.107, -7.256], [1.537, 4.443, -7.254], [-7.688, 9.769, -7.255], [0.001, 1.777, -7.254], [-6.153, 12.434, -7.25], [-4.616, 9.768, -7.248], [-1.538, 4.44, -7.25], [-3.078, 7.105, -7.249], [0.001, 1.777, -5.354], [-7.688, 9.769, -5.354], [-6.152, 12.433, -5.352], [-6.151, 7.106, -5.354], [-4.614, 9.768, -5.351], [0.001, 7.106, -5.354], [-3.077, 7.104, -5.351], [1.538, 4.443, -5.354], [-1.537, 4.44, -5.352], [1.538, 0.889, -4.722], [-6.152, 8.88, -4.722], [-4.613, 11.545, -4.722], [-4.614, 6.217, -4.722], [-3.075, 8.881, -4.722], [-3.076, 3.554, -4.722], [-1.538, 6.217, -4.722], [3.075, 3.554, -4.722], [0.001, 3.552, -4.722], [1.538, 0.888, -2.832], [-6.152, 8.879, -2.832], [-4.614, 11.543, -2.832], [-4.614, 6.215, -2.832], [-3.076, 8.879, -2.832], [-3.076, 3.552, -2.832], [-1.538, 6.215, -2.832], [3.076, 3.552, -2.832], [0.0, 3.552, -2.832], [-6.152, 10.655, -2.209], [-4.614, 7.991, -2.209], [-3.076, 10.655, -2.209], [-3.076, 5.327, -2.209], [-1.538, 7.991, -2.209], [-1.538, 2.664, -2.209], [0.0, 5.327, -2.209], [0.0, 0.0, -2.209], [1.538, 2.664, -2.209], [-6.152, 10.655, -0.315], [-4.614, 7.991, -0.315], [-3.076, 10.655, -0.315], [-3.076, 5.327, -0.315], [-1.538, 7.991, -0.315], [-1.538, 2.664, -0.315], [0.0, 5.327, -0.315], [0.0, 0.0, -0.315], [1.538, 2.664, -0.315], [1.538, 0.888, 0.315], [-6.152, 8.879, 0.315], [-4.614, 11.543, 0.315], [-4.614, 6.215, 0.315], [-3.076, 8.879, 0.315], [-3.076, 3.552, 0.315], [-1.538, 6.215, 0.315], [3.076, 3.552, 0.315], [0.0, 3.552, 0.315], [1.538, 0.888, 2.203], [-6.152, 8.879, 2.203], [-4.614, 11.543, 2.203], [-4.614, 6.215, 2.203], [-3.076, 8.879, 2.203], [-3.076, 3.552, 2.203], [-1.538, 6.215, 2.203], [3.076, 3.552, 2.203], [0.0, 3.552, 2.203], [0.0, 1.776, 2.826], [-7.69, 9.767, 2.826], [-6.152, 12.431, 2.826], [-6.152, 7.103, 2.826], [-4.614, 9.767, 2.826], [0.0, 7.103, 2.826], [-3.076, 7.103, 2.826], [1.538, 4.44, 2.826], [-1.538, 4.44, 2.826], [0.006, 1.774, 4.71], [-7.692, 9.768, 4.732], [-6.155, 12.426, 4.712], [-6.14, 7.109, 4.72], [-4.614, 9.782, 4.716], [-0.006, 7.1, 4.73], [-3.07, 7.095, 4.715], [1.534, 4.446, 4.711], [-1.544, 4.432, 4.723], [1.544, 0.88, 5.375], [-6.138, 8.888, 5.367], [-4.625, 11.556, 5.389], [-4.604, 6.22, 5.374], [-3.078, 8.88, 5.316], [-3.093, 3.559, 5.364], [-1.544, 6.201, 5.381], [3.078, 3.543, 5.301], [0.004, 3.55, 5.335], [-3.086, 8.875, 7.171], [3.074, 3.568, 7.159], [-6.132, 8.89, 7.256], [-0.008, 3.522, 7.222], [-4.596, 6.215, 7.268], [-7.685, 11.543, 7.274], [-1.535, 6.176, 7.284], [1.536, 6.194, 7.27], [-4.632, 11.584, 7.3], [-1.544, 2.642, 7.733], [-3.084, 10.67, 7.784], [-1.542, 7.976, 7.792], [1.565, 2.658, 7.818], [-0.003, 5.285, 7.896], [-0.017, 0.062, 7.904], [-4.597, 7.998, 7.916], [-6.152, 10.648, 7.961], [-3.085, 5.314, 7.963], [-2.914, 10.319, 9.576], [-1.766, 8.327, 9.581], [1.76, 3.01, 9.648], [-0.298, 0.596, 9.734], [0.264, 4.911, 9.747], [-1.832, 2.533, 9.841], [-4.383, 8.122, 9.851], [-6.172, 10.56, 9.88], [-3.068, 5.256, 9.89], [-6.082, 12.49, 11.246], [-4.944, 6.077, 11.315], [-6.299, 8.548, 11.316], [-4.287, 10.271, 11.398], [-2.584, 7.198, 11.398], [0.323, 2.512, 11.438], [-8.046, 10.59, 11.439], [-1.332, 4.814, 11.466], [0.868, 6.307, 11.554], [-2.326, 9.284, 13.294], [-0.584, 0.71, 13.438], [-6.074, 10.365, 13.447], [0.473, 4.398, 13.489], [-3.224, 5.517, 13.48], [-1.866, 3.06, 13.533], [-0.922, 6.836, 13.561], [-4.582, 7.948, 13.521], [1.754, 2.014, 13.648], [-3.747, 11.663, 13.629], [-4.169, 9.768, 15.513], [-5.095, 6.072, 15.484], [2.267, 3.9, 15.573], [-7.886, 10.837, 15.576], [-1.402, 4.961, 15.523], [-6.474, 8.438, 15.491], [-2.781, 7.4, 15.508], [-0.049, 2.562, 15.571], [-5.575, 12.163, 15.574], [0.907, 6.306, 15.531], [-3.711, 11.617, 17.573], [-4.634, 7.908, 17.554], [-1.885, 3.117, 17.588], [1.806, 2.042, 17.601], [-0.942, 6.85, 17.548], [-0.502, 0.714, 17.613], [-6.025, 10.29, 17.584], [-3.25, 5.519, 17.56], [0.422, 4.443, 17.594], [-2.324, 9.243, 17.568], [-5.562, 12.157, 19.61], [-6.486, 8.434, 19.606], [0.892, 6.313, 19.607], [-0.037, 2.581, 19.631], [-2.785, 7.37, 19.597], [-7.873, 10.831, 19.617], [-4.176, 9.758, 19.604], [-1.413, 4.978, 19.615], [2.272, 3.91, 19.621], [-5.095, 6.044, 19.596]]}, "structure_relaxed_in_r2scan": {"lattice_angstrom": [[4.614, 2.664, 0.0], [-9.227, 10.655, 0.0], [1.709, -5.458, 36.308]], "species": ["Ta", "Ta", "Ta", "Ta", "Ta", "Pd", "Pd", "Pd", "Pd", "Pd", "Pd", "Pd", "Pd", "Pd", "Pd", "Pd", "Pd", "Pd", "Pd", "Pd", "Si", "Si", "Si", "Si", "Si", "Si", "Si", "Si", "Si", "C", "C", "C", "C", "C", "C", "C", "C", "C", "Si", "Si", "Si", "Si", "Si", "Si", "Si", "Si", "Si", "C", "C", "C", "C", "C", "C", "C", "C", "C", "Si", "Si", "Si", "Si", "Si", "Si", "Si", "Si", "Si", "C", "C", "C", "C", "C", "C", "C", "C", "C", "Si", "Si", "Si", "Si", "Si", "Si", "Si", "Si", "Si", "C", "C", "C", "C", "C", "C", "C", "C", "C", "Si", "Si", "Si", "Si", "Si", "Si", "Si", "Si", "Si", "C", "C", "C", "C", "C", "C", "C", "C", "C", "Si", "Si", "Si", "Si", "Si", "Si", "Si", "Si", "Si", "C", "C", "C", "C", "C", "C", "C", "C", "C", "Si", "Si", "Si", "Si", "Si", "Si", "Si", "Si", "Si", "C", "C", "C", "C", "C", "C", "C", "C", "C", "Si", "Si", "Si", "Si", "Si", "Si", "Si", "Si", "Si", "C", "C", "C", "C", "C", "C", "C", "C", "C", "Si", "Si", "Si", "Si", "Si", "Pd", "Si", "Si", "Si", "Pd", "Pd", "Pd", "Pd", "Pd", "Pd", "Pd", "Pd", "Pd", "Pd", "Pd", "Pd", "Pd", "Pd", "Ta", "Ta", "Ta", "Ta", "Ta", "Pd", "Pd", "Pd", "Pd", "Pd", "Pd", "Pd", "Pd", "Pd", "Pd", "Pd", "Pd", "Pd", "Pd", "Pd", "Ta", "Ta", "Ta", "Ta", "Ta", "Pd", "Pd", "Pd", "Pd", "Pd", "Pd", "Pd", "Pd", "Pd", "Pd"], "cartesian_positions_angstrom": [[2.881, 2.721, -14.674], [-0.814, 3.791, -14.666], [0.129, 7.521, -14.664], [-7.262, 9.673, -14.671], [-3.608, 8.577, -14.628], [0.584, 1.403, -14.676], [1.507, 5.125, -14.671], [-5.876, 7.272, -14.677], [-4.966, 10.974, -14.671], [-2.208, 6.192, -14.668], [-1.684, 8.07, -12.758], [-3.082, 10.495, -12.755], [-4.589, 12.825, -12.738], [-0.417, 5.595, -12.736], [1.166, 3.267, -12.709], [-1.198, 2.034, -12.707], [-6.874, 11.445, -12.642], [-2.752, 4.303, -12.639], [-4.009, 6.77, -12.598], [-5.366, 9.126, -12.595], [-4.571, 8.017, -10.438], [-6.115, 10.679, -10.445], [-3.037, 5.348, -10.445], [1.572, 2.685, -10.42], [-1.502, 2.683, -10.42], [-9.205, 10.671, -10.412], [0.026, 5.339, -10.411], [-1.52, 8.001, -10.399], [-3.06, 10.666, -10.398], [-6.127, 8.895, -9.781], [-4.588, 6.23, -9.782], [-3.048, 3.56, -9.778], [-7.669, 11.563, -9.777], [3.106, 3.568, -9.75], [0.029, 3.57, -9.75], [-3.049, 8.895, -9.741], [-4.592, 11.554, -9.76], [-1.518, 6.23, -9.761], [-6.126, 8.894, -7.877], [-4.588, 6.23, -7.877], [-3.052, 3.563, -7.878], [-7.668, 11.558, -7.877], [3.1, 3.567, -7.867], [0.025, 3.566, -7.867], [-3.054, 8.892, -7.863], [-4.595, 11.554, -7.872], [-1.519, 6.226, -7.872], [-1.514, 9.781, -7.25], [0.022, 7.116, -7.254], [1.56, 4.454, -7.242], [-7.668, 9.78, -7.254], [0.023, 1.789, -7.242], [-6.132, 12.443, -7.246], [-4.594, 9.779, -7.243], [-1.518, 4.452, -7.246], [-3.056, 7.114, -7.243], [0.014, 1.783, -5.351], [-7.677, 9.774, -5.356], [-6.14, 12.437, -5.353], [-6.138, 7.112, -5.354], [-4.603, 9.774, -5.352], [0.013, 7.111, -5.356], [-3.064, 7.109, -5.352], [1.551, 4.448, -5.351], [-1.527, 4.446, -5.353], [1.549, 0.893, -4.718], [-6.142, 8.885, -4.719], [-4.603, 11.55, -4.72], [-4.604, 6.222, -4.719], [-3.065, 8.886, -4.72], [-3.066, 3.558, -4.719], [-1.527, 6.222, -4.72], [3.087, 3.558, -4.718], [0.01, 3.559, -4.718], [1.538, 0.888, -2.832], [-6.152, 8.879, -2.832], [-4.614, 11.543, -2.832], [-4.614, 6.215, -2.832], [-3.076, 8.879, -2.832], [-3.076, 3.552, -2.832], [-1.538, 6.215, -2.832], [3.076, 3.552, -2.832], [0.0, 3.552, -2.832], [-6.152, 10.655, -2.209], [-4.614, 7.991, -2.209], [-3.076, 10.655, -2.209], [-3.076, 5.327, -2.209], [-1.538, 7.991, -2.209], [-1.538, 2.664, -2.209], [0.0, 5.327, -2.209], [0.0, 0.0, -2.209], [1.538, 2.664, -2.209], [-6.152, 10.655, -0.315], [-4.614, 7.991, -0.315], [-3.076, 10.655, -0.315], [-3.076, 5.327, -0.315], [-1.538, 7.991, -0.315], [-1.538, 2.664, -0.315], [0.0, 5.327, -0.315], [0.0, 0.0, -0.315], [1.538, 2.664, -0.315], [1.538, 0.888, 0.315], [-6.152, 8.879, 0.315], [-4.614, 11.543, 0.315], [-4.614, 6.215, 0.315], [-3.076, 8.879, 0.315], [-3.076, 3.552, 0.315], [-1.538, 6.215, 0.315], [3.076, 3.552, 0.315], [0.0, 3.552, 0.315], [1.538, 0.888, 2.203], [-6.152, 8.879, 2.203], [-4.614, 11.543, 2.203], [-4.614, 6.215, 2.203], [-3.076, 8.879, 2.203], [-3.076, 3.552, 2.203], [-1.538, 6.215, 2.203], [3.076, 3.552, 2.203], [0.0, 3.552, 2.203], [0.0, 1.776, 2.826], [-7.69, 9.767, 2.826], [-6.152, 12.431, 2.826], [-6.152, 7.103, 2.826], [-4.614, 9.767, 2.826], [0.0, 7.103, 2.826], [-3.076, 7.103, 2.826], [1.538, 4.44, 2.826], [-1.538, 4.44, 2.826], [0.005, 1.768, 4.71], [-7.691, 9.762, 4.729], [-6.153, 12.421, 4.708], [-6.139, 7.104, 4.725], [-4.614, 9.775, 4.716], [-0.007, 7.097, 4.734], [-3.069, 7.088, 4.72], [1.534, 4.442, 4.711], [-1.544, 4.43, 4.724], [1.545, 0.875, 5.36], [-6.137, 8.883, 5.366], [-4.624, 11.548, 5.378], [-4.603, 6.216, 5.38], [-3.077, 8.873, 5.32], [-3.09, 3.554, 5.364], [-1.542, 6.195, 5.385], [3.075, 3.539, 5.298], [0.004, 3.544, 5.333], [-3.078, 8.873, 7.176], [3.071, 3.559, 7.157], [-6.126, 8.887, 7.257], [-0.011, 3.514, 7.217], [-4.592, 6.215, 7.28], [-7.688, 11.537, 7.251], [-1.531, 6.167, 7.294], [1.536, 6.186, 7.272], [-4.631, 11.576, 7.286], [-1.543, 2.633, 7.739], [-3.077, 10.67, 7.779], [-1.534, 7.97, 7.801], [1.56, 2.646, 7.809], [0.0, 5.272, 7.905], [-0.018, 0.047, 7.877], [-4.589, 8.001, 7.93], [-6.157, 10.648, 7.949], [-3.085, 5.302, 7.97], [-2.911, 10.325, 9.566], [-1.775, 8.328, 9.584], [1.705, 2.963, 9.647], [-0.281, 0.572, 9.687], [0.277, 4.903, 9.752], [-1.801, 2.456, 9.836], [-4.363, 8.152, 9.875], [-6.196, 10.607, 9.851], [-3.08, 5.237, 9.881], [-6.096, 12.539, 11.23], [-4.954, 6.08, 11.322], [-6.332, 8.607, 11.306], [-4.324, 10.324, 11.355], [-2.599, 7.176, 11.385], [0.292, 2.56, 11.52], [-8.047, 10.672, 11.446], [-1.337, 4.82, 11.459], [0.886, 6.299, 11.547], [-2.365, 9.282, 13.248], [-0.632, 0.725, 13.411], [-6.066, 10.443, 13.407], [0.481, 4.445, 13.483], [-3.23, 5.528, 13.459], [-1.865, 3.094, 13.554], [-0.93, 6.851, 13.572], [-4.62, 7.938, 13.525], [1.735, 2.038, 13.673], [-3.685, 11.671, 13.619], [-4.171, 9.784, 15.486], [-5.107, 6.082, 15.475], [2.259, 3.922, 15.559], [-7.88, 10.855, 15.554], [-1.413, 4.983, 15.525], [-6.472, 8.453, 15.483], [-2.795, 7.412, 15.494], [-0.057, 2.584, 15.56], [-5.562, 12.184, 15.55], [0.895, 6.326, 15.534], [-3.706, 11.636, 17.576], [-4.639, 7.925, 17.559], [-1.885, 3.126, 17.597], [1.81, 2.061, 17.597], [-0.953, 6.871, 17.56], [-0.497, 0.728, 17.62], [-6.021, 10.314, 17.588], [-3.254, 5.534, 17.566], [0.414, 4.462, 17.608], [-2.33, 9.256, 17.57], [-5.563, 12.178, 19.599], [-6.487, 8.456, 19.593], [0.884, 6.332, 19.595], [-0.039, 2.596, 19.618], [-2.792, 7.391, 19.593], [-7.871, 10.848, 19.606], [-4.177, 9.779, 19.594], [-1.42, 4.996, 19.601], [2.27, 3.924, 19.612], [-5.1, 6.062, 19.584]]}}], "notes_on_the_results": {"notes": ["the chemical potentials given are in the middle of the range that the two crystals allow; the search could add or remove atoms at those, as if from a reservoir, and the interface energy includes what that gained; had the two crystals been their only source, with pure elements left over, the same cells would give about 2.1 J/m², or less if those elements reacted in turn"]}, "run_times": ["structure search with the learned potential PET-MAD, 3 runs (126 to 222 atoms): 691 to 1,311 s each on 16 vCPUs (AMD EPYC).", "r²SCAN relaxation in our DFT code (222 atoms): 994 s on 16 vCPUs (Intel Xeon).", "r²SCAN single point in our DFT code (222 atoms): 1,019 s on 16 vCPUs (AMD EPYC)."]}